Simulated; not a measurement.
{"formula": "Ba3NiSn2O9", "space_group": "P-3m1", "property": "relaxed structure and formation energy", "method": {"name": "r²SCAN+U (U = 2.4 eV on Ni)", "program": "dft", "known_error": "On oxides and halides with a U in our tests, it missed measured formation enthalpies by 0.03 eV per atom and volumes by 1% on average. Its competing phases and elements may have used any of our builds. Put on one zero, their energies agreed within 0.13 meV per atom in nine of ten, but about one magnetic run in fifty ended in another state."}, "notes": ["A learned potential took the relaxation's first steps, and DFT finished it. No distortion of lower symmetry was looked for, except any that an order of spins or orbitals brings, so the crystal may be unstable against one.", "The values with spin–orbit coupling rest on a further run, with no atom moved and the spins started along c. All the others leave it out.", "The hull is built from a list of measured and predicted phases of these elements, in the same method. Most of those were relaxed by a learned potential and then loosely by DFT, which in a few left the potential's cell as it was.", "The energies of the metals with a U, and of O₂, F₂ and Cl₂, each have a shift that is fitted to measured formation enthalpies.", "The states at the Fermi level are averaged over about 0.1 eV.", "A label such as Ba1 counts that element's sites, in the structure's order.", "The formation energy is relative to bcc Ba, Ni's fitted energy, grey Sn and O₂'s fitted energy.", "Our list of phases has no other structure of this formula, so none was compared.", "r²SCAN+U can choose the wrong magnetic order, or give one to a crystal that really has none."], "caution": "Some of these results are doubtful; see the notes after them.", "values": {"formation_energy_eV_per_atom": -2.209, "energy_above_hull_meV_per_atom": 117, "band_gap_eV": 0.0, "states_at_fermi_level_per_eV_per_atom": 0.34, "unenhanced_sommerfeld_coefficient_mJ_per_K2_per_mol_of_atoms": 0.8, "density_g_per_cm3": 6.98, "volume_Å3_per_atom": 13.51, "magnetic_order": "ferrimagnetic", "kind_of_order_is_decided_in_this_method": true, "net_moment_μB_per_formula_unit": 0.0, "formation_energy_with_spin_orbit_eV_per_atom": -2.207, "band_gap_with_spin_orbit_eV": 0.0, "states_at_fermi_level_with_spin_orbit_per_eV_per_atom": 0.34, "dimensions_of_bonding": 3, "is_polar": false, "nearest_neighbours_Å": {"Ni–O": 1.99, "Sn–O": 2.05, "Ba–O": 2.83}, "neighbours": {"Ba1": "12 O (6 at 2.88 and 6 at 2.89 Å) [BaO₁₂ cuboctahedron]", "Ba2": "12 O (3 at 2.83, 6 at 2.88 and 3 at 2.93 Å) [BaO₁₂ cuboctahedron]", "Ni": "6 O at 1.99 Å [NiO₆ octahedron]", "Sn": "6 O (3 at 2.05 and 3 at 2.07 Å) [SnO₆ octahedron]", "O1": "2 Sn at 2.05 Å (180° apart) and 4 Ba (2 at 2.88 and 2 at 2.93 Å)", "O2": "1 Ni at 1.99 Å, 1 Sn at 2.07 Å (Ni–O–Sn 180°) and 4 Ba (1 at 2.83, 2 at 2.88 and 1 at 2.89 Å)"}, "shortest_distances_of_other_pairs_Å": {"Ba–Sn": 3.45, "Ba–Ni": 3.51}, "lowest_mixture_of_other_formulas": [{"formula": "BaSnO3", "space_group": "Pm-3m", "share_of_atoms": 0.667, "formation_energy_eV_per_atom": -2.552, "structure_is_from": "the Materials Project"}, {"formula": "BaNiO3", "space_group": "P6_3/mmc", "share_of_atoms": 0.333, "formation_energy_eV_per_atom": -1.875, "structure_is_from": "the Materials Project"}], "energy_above_that_mixture_meV_per_atom": 117}, "structure": {"cell": {"a": 5.756, "c": 7.06}, "sites": [["Ba", "1a", 0, 0, 0], ["Ba", "2d", "1/3", "2/3", 0.3411], ["Ni", "1b", 0, 0, 0.5], ["Sn", "2d", "1/3", "2/3", 0.8296], ["O", "3e", 0.5, 0, 0], ["O", "6i", 0.1632, 0.8368, 0.6621]], "relaxed_in": "r²SCAN+U (U = 2.4 eV on Ni)", "before_relaxation": {"source": "a calculated one from the Alexandria database", "space_group": "P-3m1", "cell": {"a": 5.868, "c": 7.239}, "sites": [["Ba", "1a", 0, 0, 0], ["Ba", "2d", "1/3", "2/3", 0.3423], ["Ni", "1b", 0, 0, 0.5], ["Sn", "2d", "1/3", "2/3", 0.8322], ["O", "3e", 0.5, 0, 0], ["O", "6i", 0.1663, 0.8337, 0.6654]]}}, "notes_on_the_results": {"notes": ["Through its 12 O, Ba1 shares faces with 6 Ba, 2 Ni and 6 Sn, and corners with 12 Ba. Through its 12 O, Ba2 shares faces with 6 Ba, 3 Ni and 5 Sn, and corners with 12 Ba. Through its 6 O, Ni shares faces with 8 Ba, and corners with 6 Sn. Through its 6 O, Sn shares faces with 8 Ba, and corners with 3 Ni and 3 Sn (Sn–O–Sn 180°).", "Occupations of the d shells' natural orbitals, out of 1 for each spin, with U = 2.4 eV on Ni: Ni, majority 1.00 × 3, 0.81 × 2 and minority 1.00 × 3, 0.25 × 2.", "The electrons with a U may settle in several states, and this is the lowest that a search found in this cell.", "Its Fermi level lies about 0.9 eV below a gap of about 1.1 eV, with 2 holes between them for every 15 atoms.", "The crystal comes out as a metal with its U, which suits insulators: a U favours moments, and an order of charges or orbitals that would open a gap can be missed."]}, "run_times": {"relaxation_and_ground_state": ["The learned potential PET-OMat, first guess at the structure, which DFT may not use (15 atoms): 10 s on 4 vCPUs (AMD EPYC).", "r²SCAN+U single point, 21 runs (15 atoms): from 9 s (36 k-points, spin-polarised, light settings) to 34 s (4×4×4 k-mesh, spin-polarised) on 4 vCPUs (AMD EPYC), summing to 7.2 min.", "r²SCAN+U single point, 9 runs (spin-polarised): from 11 s (15 atoms, 100 k-points, light settings) to 60 s (60 atoms, 144 k-points) on 16 vCPUs (AMD EPYC), summing to 3.3 min.", "r²SCAN+U search for the lowest filling of the orbitals, 3 runs (15 atoms, 18 k-points, spin-polarised, light settings): 15 to 43 s each on 4 vCPUs (AMD EPYC), summing to 95 s.", "r²SCAN+U relaxation, 5 runs: from 12 s (15 atoms, 243 k-points, spin-polarised, 6 steps) to 98 s (60 atoms, 98 k-points, spin-polarised, 4 steps) on 16 vCPUs (AMD EPYC), summing to 3.2 min.", "r²SCAN+U single point with band energies, 2 runs (15 atoms, 525 k-points, spin-polarised): 18 s (bands at 20 k-points) and 31 s (bands at 131 k-points) on 16 vCPUs (AMD EPYC).", "r²SCAN+U single point with density of states (15 atoms, 100 k-points, 800-point k-mesh for the density of states, spin-polarised): 19 s on 16 vCPUs (AMD EPYC).", "r²SCAN+U+SOC single point with density of states (15 atoms, 100 k-points, 800-point k-mesh for the density of states): 46 s on 16 vCPUs (AMD EPYC).", "Together these used 2.8 vCPU-hours."]}}